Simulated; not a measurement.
{"guest": "Cu", "face": "Pd(111)", "about": "Cu in place of Pd, from the face inwards. That bears on whether it gathers at the face of a growing film of Pd, or is buried in it.", "method": "Plane-wave PAW DFT in VASP 6.6.1, with its usual datasets at 450 eV. rev-vdW-DF2 made the structures, from the proposals of the learned potential PET-MAD. RPBE, BEEF-vdW and r²SCAN+rVV10 are single points on those, with all lengths scaled to each one's own lattice. The face is an ideal one, in a small cell with no other defect, and energies are electronic unless they say otherwise. The slab is Pd54, 11.3 Å thick with its lowest 18 atoms held, in a cell of 0.60 nm² by 24.8 Å. Its k-mesh is 3×3 for structures and 4×4 shifted for energies, which are extrapolated from a Gaussian smearing of 0.2 eV, and have a dipole correction. The slab's runs have no spin, and each state was tested for a magnet from one start in rev-vdW-DF2. Against rev-vdW-DF2's, lengths are +1.8% in RPBE, +1.8% in BEEF-vdW, -0.3% in r²SCAN+rVV10. The guest is counted from solid Cu, and the atom that it replaces from solid Pd.", "search": "One Pd atom was replaced in each of 3 of its planes. At each site, PET-MAD relaxed 32 starts up to 1.5 Å off the site, and DFT the lowest one or two that stayed within 2.4 Å of it and left the other atoms on theirs. Any structure in which whole planes of the film had slid was set aside, even if lower, since these values are for the unfaulted film. The guest may be lower between the atoms, on top of the face, or where a neighbour has filled the site, none of which is sought here, and nor is any barrier.", "known_errors": ["Our check against measurements, mostly quoted ones, had only lone atoms in pure metals, with no halogen and only two on a lattice site. It added the interstitials' zero-point energies. For the deepest H's energy against the enthalpy of solution in the bulk, in 14 cases (H), rev-vdW-DF2 was off by a mean 0.11 eV (24% of their mean size), and by 21% in the changes between them, which met our mark. The first figure is 42% in RPBE, 52% in BEEF-vdW and 23% in r²SCAN+rVV10. For the face's state against the deepest, beside the enthalpy of segregation, in 15 cases (C, S, Si and H), rev-vdW-DF2 was off by a mean 0.29 eV (23% of their mean size), and by 56% in the changes between them, which missed our mark. The first figure is 25% in RPBE, 25% in BEEF-vdW and 30% in r²SCAN+rVV10. Those on a lattice site were off by 0.70 eV (50%) and 0.75 eV (79%), against measurements that we had marked beforehand as weak.", "In random samples, the differences between a case's states and tops moved by a mean 0.01 eV (1% of their mean size) and at most 0.10 eV, in 174 cases, with two more k-points each way in rev-vdW-DF2. Lone atoms' formation energies then moved by a mean 0.01 eV (1% of their mean size) and at most 0.14 eV, in 171 cases. The Bader charges' grid wasn't tested.", "Our DFT code, a second code with its own datasets, differed on the energies between states and tops by a mean 0.02 eV (1% of their mean size) and at most 0.14 eV, in 122 cases, and in r²SCAN+rVV10 by a mean 0.02 eV (1% of their mean size) and at most 0.15 eV, in 122 cases. It didn't repeat the formation energies.", "On lattice sites, a larger slab moved those differences in rev-vdW-DF2 by a mean 0.11 eV (13% of their mean size) and at most 0.53 eV, in 18 cases, and the formation energies by a mean 0.09 eV (5% of their mean size) and at most 0.59 eV, in 20 cases.", "Between the atoms, a larger slab moved those differences in rev-vdW-DF2 by a mean 0.08 eV (4% of their mean size) and at most 0.37 eV, in 9 cases, and the formation energies by a mean 0.05 eV (4% of their mean size) and at most 0.20 eV, in 9 cases.", "With three times the starts, on the same potential, 1 of 119 states and 1 of 15 tops were new or over 0.05 eV lower."], "sites": [{"site_under_the_outermost_atoms_Å": 0.0, "the_guest_lies": "in the site", "formation_energy_eV": {"rev-vdW-DF2": -0.18, "RPBE": -0.17, "BEEF-vdW": -0.21, "r²SCAN+rVV10": -0.15, "range": "0.06 eV, 34% of their mean size", "signs": "agree"}, "energy_over_that_at_4.5_Å_eV": {"rev-vdW-DF2": 0.07, "RPBE": 0.11, "BEEF-vdW": 0.07, "r²SCAN+rVV10": 0.12, "range": "0.05 eV, of values near zero", "signs": "agree"}, "in_rev-vdW-DF2": {"move_off_the_site_Å": 0.09, "height_over_the_clean_face's_outermost_atoms_Å": -0.09, "nearest_neighbours_Å": {"Pd": [2.67, 2.68, 2.68, 2.74, 2.74, 2.74, 2.74, 2.74, 2.74]}, "bader_charge_e": 0.23, "largest_move_of_a_film_atom_Å": 0.04, "it_and_its_neighbours_Å": "Cu 0.00 0.00 -0.09; Pd 1.38 0.79 -2.25; Pd -1.38 0.79 -2.25; Pd 0.00 -1.59 -2.25; Pd 1.37 -2.37 -0.01; Pd -1.37 -2.37 -0.01; Pd 2.74 0.00 -0.01; Pd 1.37 2.37 -0.01; Pd -2.74 0.00 -0.01; Pd -1.37 2.37 -0.01"}}, {"site_under_the_outermost_atoms_Å": 2.3, "the_guest_lies": "in the site", "formation_energy_eV": {"rev-vdW-DF2": -0.29, "RPBE": -0.32, "BEEF-vdW": -0.31, "r²SCAN+rVV10": -0.31, "range": "0.03 eV, 10% of their mean size", "signs": "agree"}, "energy_over_that_at_4.5_Å_eV": {"rev-vdW-DF2": -0.04, "RPBE": -0.04, "BEEF-vdW": -0.04, "r²SCAN+rVV10": -0.04, "range": "0.00 eV, of values near zero", "signs": "agree"}, "in_rev-vdW-DF2": {"move_off_the_site_Å": 0.01, "height_over_the_clean_face's_outermost_atoms_Å": -2.27, "nearest_neighbours_Å": {"Pd": [2.72, 2.72, 2.72, 2.73, 2.73, 2.73, 2.74, 2.74, 2.74, 2.74, 2.74, 2.74]}, "bader_charge_e": 0.3, "largest_move_of_a_film_atom_Å": 0.06, "it_and_its_neighbours_Å": "Cu 0.00 0.00 -2.27; Pd -1.37 -0.79 -0.06; Pd 0.00 1.58 -0.06; Pd 1.37 -0.79 -0.06; Pd -1.37 0.79 -4.49; Pd 0.00 -1.58 -4.49; Pd 1.37 0.79 -4.49; Pd -1.37 2.37 -2.28; Pd 1.37 -2.37 -2.28; Pd -1.37 -2.37 -2.28; Pd 2.74 0.00 -2.28; Pd 1.37 2.37 -2.28; Pd -2.74 0.00 -2.28"}}, {"site_under_the_outermost_atoms_Å": 4.5, "the_guest_lies": "in the site", "formation_energy_eV": {"rev-vdW-DF2": -0.25, "RPBE": -0.28, "BEEF-vdW": -0.27, "r²SCAN+rVV10": -0.27, "range": "0.03 eV, 11% of their mean size", "signs": "agree"}, "in_rev-vdW-DF2": {"move_off_the_site_Å": 0.02, "height_over_the_clean_face's_outermost_atoms_Å": -4.53, "nearest_neighbours_Å": {"Pd": [2.72, 2.72, 2.72, 2.72, 2.72, 2.72, 2.74, 2.74, 2.74, 2.74, 2.74, 2.74]}, "bader_charge_e": 0.28, "largest_move_of_a_film_atom_Å": 0.05, "it_and_its_neighbours_Å": "Cu 0.00 0.00 -4.53; Pd 1.37 -0.79 -2.31; Pd -1.37 -0.79 -2.31; Pd 0.00 1.58 -2.31; Pd 0.00 -1.58 -6.75; Pd 1.37 0.79 -6.75; Pd -1.37 0.79 -6.75; Pd 2.74 0.00 -4.52; Pd -2.74 0.00 -4.52; Pd 1.37 -2.37 -4.52; Pd 1.37 2.37 -4.52; Pd -1.37 -2.37 -4.52; Pd -1.37 2.37 -4.52"}}], "run_times": ["rev-vdW-DF2 single points on a crystal at several volumes in VASP, 2 runs (1 atoms): 374 to 406 s each on 16 vCPUs (AMD EPYC).", "RPBE single points on a crystal at several volumes in VASP, 2 runs (1 atoms): 24 to 25 s each on 16 vCPUs (AMD EPYC).", "BEEF-vdW single points on a crystal at several volumes in VASP, 2 runs (1 atoms): 225 to 333 s each on 16 vCPUs (AMD EPYC, Intel Xeon).", "r²SCAN+rVV10 single points on a crystal at several volumes in VASP, 2 runs (1 atoms): 81 to 84 s each on 16 vCPUs (AMD EPYC).", "a search with the learned potential PET-MAD, 4 runs (54 atoms): 36 to 57 s each on 16 vCPUs (AMD EPYC).", "rev-vdW-DF2 relaxation of a slab in VASP, with the learned potential PET-MAD choosing the steps, 5 runs (54 atoms): 638 to 901 s each on 16 vCPUs (AMD EPYC, Intel Xeon).", "rev-vdW-DF2 single point on a slab in VASP, with Bader's charges by critic2, 4 runs (54 atoms): 716 to 1,391 s each on 16 vCPUs (AMD EPYC, Intel Xeon).", "RPBE, BEEF-vdW and r²SCAN+rVV10 single points on a slab in VASP, 4 runs (54 atoms): 1,892 to 4,620 s each on 16 vCPUs (AMD EPYC).", "rev-vdW-DF2 test for spin in VASP, 4 runs (54 atoms): 1,432 to 8,928 s each on 16 vCPUs (AMD EPYC)."]}